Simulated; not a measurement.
{"series": "Capture at the levels of B_Si–K_i in α-quartz SiO₂", "what_changes": "the charge", "about": "These values are gathered from the members' own records, and the series may have further members that aren't given here. A pair of members is compared in the methods that have both. The methods disagree on it if two put it in opposite orders, each by more than any stated margin, and it's otherwise too close to tell if one is within that margin. Signs are counted likewise. A percentage is null where the mean size is within the margin. Agreement between methods doesn't show that they're right.", "quantities": [{"quantity": "the level above the valence band, in eV", "methods_and_checks": ["DFT, in supercells of 120 to 224 sites, with the screened hybrid HSE06, r²SCAN with 1/ε∞ of exact exchange (DD-r²SCAN), the middle-range hybrid HISS and plain r²SCAN. Each has its own band edges and its own curves, along the line between the two charges' minima. A small v is a vacancy. HSE06's levels passed their lab check, missing 55 measured ones, mostly in Si, Ge and GaN, by 0.13 eV on average (10% of the gap), while HISS's and r²SCAN's failed it. HSE06's differences within a host missed by 0.14 eV, nearly their own mean size, its only three in oxides were about 0.4 eV too shallow, and no gate oxide or silicon nitride was checked."], "members": [{"member": "(+1/0)", "note": "Its own record has further notes. In B_Si–K_i(+1), B has left its site.", "HSE06": 1.41, "HISS": 2.04}, {"member": "(-1/-2)", "note": "-1 is never the stable charge. Its own record has further notes. "}]}, {"quantity": "the mean of the two charges' relaxation energies, in eV", "methods_and_checks": ["DFT, in supercells of 120 to 224 sites, with the screened hybrid HSE06, r²SCAN with 1/ε∞ of exact exchange (DD-r²SCAN), the middle-range hybrid HISS and plain r²SCAN. Each has its own band edges and its own curves, along the line between the two charges' minima. A small v is a vacancy. These missed their lab check: 20 in HSE06, mostly in GaN, were too large by 0.17 eV on average (53% of their mean), as an offset and not a factor, though changes within a host were good to 28%."], "members": [{"member": "(+1/0)", "note": "Its own record has further notes. In B_Si–K_i(+1), B has left its site.", "HSE06": 1.83, "HISS": 2.16}, {"member": "(-1/-2)", "note": "-1 is never the stable charge. Its own record has further notes. ", "HSE06": 2.13, "HISS": 2.31, "r²SCAN": 2.03}], "agreement": {"margin": 0.03, "all methods": {"on_each_member's_sign": {"disagree": 0}, "on_each_pair's_order": {"disagree": 0}}, "HISS against HSE06": {"on_each_member's_sign": {"disagree": 0}, "on_each_pair's_order": {"disagree": 0}, "mean_difference": 0.255, "mean_absolute_difference_as_percent_of_the_mean_size": 12.9, "mean_absolute_difference_in_changes_between_members_as_percent_of_their_mean_size": 50.0}}}]}